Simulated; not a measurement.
{"film": "amorphous InGaZnO₄", "defect": "one added H", "method": "Plane-wave PAW DFT in VASP 6.6.1, with the potentials In_d, Ga_d_GW, Zn, O and H, at 450 eV, in a periodic amorphous cell of about 72 metal atoms, made self-consistent at the one k-point (¼, ¼, ¼). Each run begins with a rough one in PBEsol, which in a charged cell gives a BRMIX warning, as it starts from neutral atoms. Every run is a single point at a structure that r²SCAN relaxed in our DFT code, in a cell that a learned potential had quenched. A defect's structure is a minimum from a search about one site. It needn't be the lowest there, nor its charge the stable one. The cell has one defect for about 100 O, and a uniform background cancels any charge. Its O are matched to the perfect film's by the least movement, which also names any vacant site, and a distance from the defect is from the nearest of that site and its H. r²SCAN and LAK are meta-GGAs, and HSE06 is a screened hybrid. A shift is a core electron's binding energy, as XPS sees it, less its element's mean in the perfect cell. An initial-state shift has no hole, and is that of the depth of r²SCAN's 1s level, for the metals too. A shift with the hole comes from the cost in total energy of taking an electron from one atom's O 1s, In 3d, Ga 2p or Zn 2p shell and out of the cell, while the valence electrons relax, without spin, and the atoms and the other core electrons are held. That cost less the 1s level's depth is set against its mean over eight O, or two atoms of that metal, drawn at random from the perfect cell, and the difference is added to the initial-state shift. A defect's cell is aligned with the perfect one on the levels of the half of the atoms that lie furthest from the defect. The atoms described are any hydroxyl's O, the nearest metal to any H on metal and, where electrons are trapped, the nearby metal or pair of metals whose spheres gain most s electrons in r²SCAN. Beside an H, those must also match the metals that hold the electrons in our DFT code. If that leaves no O or no metal, the most changed one is added, which is that within 4 Å whose 1s level the defect moves most, up or down. In, Ga and Zn count as bonded to O within 2.65, 2.35 and 2.5 Å, and to H within 2.45, 2.2 and 2.25, and H to O within 1.3.", "film's_making": "The film is modelled by 8 cubic, periodic and stoichiometric cells of 168 atoms, with no surface and no hydrogen of their own. A learned potential cooled each from a melt, at 10 K/ps from 1,900 to 700 K, at no pressure. r²SCAN relaxed the cells to zero pressure, though a cube keeps a shear stress of about 1 GPa, and aged them: it put a vacancy (neutral, and +2) or a proton at each O, or a hydride beside each metal atom, relaxed, undid that and relaxed again, and kept any form that was over 0.04 eV lower with no O–O or metal–metal bond. A wider search can still find lower ones. A sputtered or ALD film isn't made so, and its structure may differ.", "known_errors": "An initial-state shift can have the wrong sign beside a defect: in our first 450 or so defects, r²SCAN's hole added 0.4 to 1.0 eV at a hydroxyl, and took 0.3 to 1.0 eV from a metal with trapped electrons, 0.2 ± 0.1 from a hydride's metal and 0.1 ± 0.2 from an O beside a vacancy. Beside a charged defect that was alone, with no free carriers, the shifts would be roughly 0.2 eV higher for each positive charge and lower for each negative one, which can be 100% of them, and that isn't added. The few drawn atoms leave the zero of the shifts with a hole unsure by about 0.04 eV, or 8% of a shift of 0.5 eV. In five defects' cells, a cutoff of 600 eV or four k-points moved r²SCAN's shifts by at most 0.01 eV, or 2% of their mean size. Between gases, such shifts were within about 5% of those of PySCF with all electrons, though each metal had only two or three gases. No larger cell was tried, and no second code has repeated a film.", "lab_check": "Against hydroxyls' measured O 1s shifts in eight crystalline hydroxides and oxyhydroxides, r²SCAN's were 14% (0.16 eV) off on average, mostly too small, which passes our bar of 25%. LAK's and HSE06's were 12% off. In amorphous InGaZnO₄, ZnGa₂O₄ and ZnAl₂O₄, seven separations of O 1s from a metal's line, less the same in that metal's own oxide, were 92% (0.23 eV) off in r²SCAN, which misses that bar, though the sources themselves scatter by 0.1 to 0.3 eV. The shifts of metal–metal bonds in GaSe and InSe had the right sign and were 33% too small, but are too few for a test. No shift at a vacancy or a hydride was checked.", "series": "XPS shifts: added H atoms in amorphous InGaZnO₄", "cell": {"name": "cell 3, site 151", "atoms_with_no_defect": "In24 Ga24 Zn24 O96", "side_Å": 12.92, "film's_density_g/cm³": 5.84}, "charge": "+1", "hydrogen_is": "a hydroxyl", "atoms_within_4_Å_of_the_defect_or_described_below,_by_their_numbers_in_this_cell,_xyz_in_Å": "H 168: 0.00 0.00 0.00; O 163: -0.70 -0.51 0.47; O 133: 1.09 0.83 -1.26; Ga 25: -1.62 -1.43 -0.97; O 148: -0.08 2.19 1.13; O 123: 2.07 -1.23 0.87; Ga 41: 2.46 -0.34 -0.78; In 9: -1.63 1.09 1.85; In 1: 0.46 -1.55 2.25; In 7: -0.07 2.64 -0.89; O 130: -2.62 -0.15 -1.82; O 125: -0.58 -2.77 -1.56; O 151: -0.68 0.00 3.29; Ga 40: 1.11 1.01 -3.15; Ga 27: 1.53 2.59 1.93; O 165: -3.17 -1.81 0.05; O 146: 2.51 -1.59 -2.12; O 92: 0.02 -0.33 -3.66; O 116: 2.00 1.14 2.92; O 131: -3.54 0.88 0.90; O 135: -2.19 3.16 -0.66; O 101: -0.87 -3.13 2.26; O 158: 2.45 3.11 0.40", "atoms": [{"line": "O 1s of atom 163", "is": "a hydroxyl's O", "neighbours_(and_how_many_O_each_metal_has)": "Ga at 1.95 Å (4 O), In at 2.31 Å (5 O), In at 2.37 Å (5 O); H at 0.983 Å", "from_the_defect_Å": 0.98, "in_the_perfect_film": "Ga at 1.84 Å (4 O), In at 2.11 Å (5 O), In at 2.14 Å (5 O)", "moved_from_there_Å": 0.16, "initial-state_shift_in_r²SCAN_eV": 1.31, "of_which_the_change_from_the_perfect_film_eV": 1.68, "shift_with_the_hole_eV": {"r²SCAN": 1.93, "LAK": 2.07, "HSE06": 1.97}}, {"line": "In 3d of atom 9", "is": "the most changed metal within 4 Å", "neighbours": "O at 2.04, 2.04, 2.14, 2.15 and 2.31 Å; nearest metal Ga at 2.84 Å", "from_the_defect_Å": 2.7, "in_the_perfect_film": "O at 2.05, 2.06, 2.11, 2.19 and 2.19 Å; nearest metal Ga at 2.84 Å", "moved_from_there_Å": 0.1, "initial-state_shift_in_r²SCAN_eV": 0.6, "of_which_the_change_from_the_perfect_film_eV": 0.47, "shift_with_the_hole_eV": {"r²SCAN": 0.62, "LAK": 0.63, "HSE06": 0.68}}], "other_atoms_within_4_Å": {"columns": "the atom (and its neighbours), its distance from the defect in Å, its initial-state shift in r²SCAN, and the change in that from the perfect film, in eV", "rows": ["O 133 (InGa2) 1.86 0.36 0.33", "Ga 25 (4 O) 2.37 0.20 0.46", "O 148 (In2Ga) 2.47 -0.12 0.26", "O 123 (InGa2) 2.56 0.64 0.17", "Ga 41 (4 O) 2.60 0.20 0.18", "In 1 (5 O) 2.77 0.81 0.38", "In 7 (5 O) 2.78 0.35 0.11", "O 130 (InGa2) 3.19 -0.38 0.20", "O 125 (InGaZn2) 3.23 -0.07 0.11", "O 151 (In3Zn) 3.36 0.55 0.36", "Ga 40 (4 O) 3.49 0.00 0.18", "Ga 27 (4 O) 3.57 -0.29 0.12", "O 165 (Ga3) 3.65 0.32 0.28", "O 146 (InGaZn) 3.65 -0.61 0.09", "O 92 (InGaZn) 3.67 -0.15 0.07", "O 116 (InGaZn) 3.72 0.01 0.09", "O 131 (In2Ga2) 3.76 0.75 0.15", "O 135 (InGaZn) 3.90 -0.10 0.04", "O 101 (In2Ga) 3.96 -0.01 0.09", "O 158 (In2Ga) 3.98 -0.41 0.08"]}, "initial-state_shifts_in_r²SCAN_of_the_cell's_95_O_other_than_a_hydroxyl's": {"mean_change_from_the_perfect_film_of_the_14_within_4_Å_eV": 0.17, "greatest_eV": {"here": 1.01, "at_the_same_sites_in_the_perfect_film": 1.0}, "number_over_+0.8_eV": {"here": 2, "at_the_same_sites_in_the_perfect_film": 2}}, "rough_addition_to_the_shifts_beside_the_defect_if_it_were_alone,_with_no_background_or_free_carriers,_as_a_point_charge_in_the_film's_calculated_static_permittivity_eV": 0.2, "mean_seconds_for_one_hole_on_16_vCPUs,_with_the_last_two_starting_from_r²SCAN's_orbitals": {"the start in PBEsol": 294, "r²SCAN": 480, "LAK": 547, "HSE06": 2952}, "run_times": ["r²SCAN ground state, with core levels and field gradients, in VASP, 2 runs (168 to 169 atoms): 440 to 903 s each on 16 vCPUs (AMD EPYC).", "single points with a core hole in r²SCAN, then LAK, then HSE06, in VASP, 2 runs (169 atoms): 3,628 to 4,921 s each on 16 vCPUs (AMD EPYC).", "LAK ground state, with core levels and field gradients, in VASP (169 atoms): 649 s on 16 vCPUs (Intel Xeon).", "HSE06 ground state, with core levels and field gradients, in VASP (169 atoms): 4,522 s on 16 vCPUs (Intel Xeon)."]}